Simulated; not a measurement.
{"formula": "Ba4GaSb", "space_group": "Pnma", "property": "Mössbauer parameters", "of": {"nucleus": "121Sb"}, "method": {"name": "r²SCAN", "program": "dft", "known_error": "In our tests its isomer shifts missed 16 measured ones by 0.5 mm/s on average, and its quadrupole couplings missed 83 measured ones of various elements, three of them Sb's, by 10% in the median."}, "notes": ["The parameters are for atoms at rest. Velocities are for the γ ray of 37.13 keV. The coupling is eQVzz, for the ground level's tabulated quadrupole moment Q of −543 mb (Stone, IAEA, INDC(NDS)-0833, 2021).", "The isomer shift is against InSb, from the density at the nucleus by a straight line that is fitted to the measured shifts of 16 sites. In our tests that line put InSb itself at +0.47 mm/s, and not at zero. How well it ranks similar crystals hasn't been tested.", "Spin–orbit coupling is left out, which can move the gradients at and beside Sb. In our tests it moved some heavy elements' by next to nothing, and Bi's in Bi₂Se₃ by over half."], "caution": "The crystal's structure or ground state is in some doubt; see the notes after the results.", "values": {"sites": {"Sb": {"isomer_shift_mm_per_s": 1.13, "quadrupole_coupling_mm_per_s": -2.76, "Vzz_1e21_V_per_m2": 6.3, "asymmetry": 0.37, "Vzz_axis": "along b"}}}, "structure": {"cell": {"a": 8.905, "b": 5.469, "c": 20.899}, "sites": [["Ba", "4c", 0.0184, 0.25, 0.2207], ["Ba", "4c", 0.0235, 0.25, 0.9385], ["Ba", "4c", 0.1309, 0.25, 0.4351], ["Ba", "4c", 0.1455, 0.25, 0.6513], ["Ga", "4c", 0.2377, 0.25, 0.0702], ["Sb", "4c", 0.2697, 0.25, 0.8102]], "relaxed_in": "r²SCAN", "starting_structure": "a guess, made by putting other elements into another crystal's structure, and relaxing or resizing it with learned potentials"}, "ground_state": {"method": "r²SCAN", "program": "dft", "energy_above_hull_meV_per_atom": 0, "magnetic_order": "none"}, "notes_on_the_results": {"notes": ["By Löwdin's projections, Sb's valence shell holds 1.54 s and 3.98 p electrons, of which the p orbital along the axis of Vzz holds 1.32 electrons, and the two across it 1.33 each on average. These counts move charge from anions to cations, so they compare only between sites with like neighbours, and to about 0.03 electron. In our tests an imbalance of under 0.2 electron followed the gradient poorly. In a few test crystals an s electron was worth about −19 mm/s of shift, and a p electron +1.", "The remaining notes are on the crystal's structure and ground state.", "The ground state's bands, in r²SCAN, touch or overlap only slightly, and that functional can close a real gap."]}, "run_times": {"this_property": ["r²SCAN single point with electric field gradients, 2 runs (24 atoms): 51 s (100 k-points) and 1.8 min (216 k-points) on 16 vCPUs (Intel Xeon).", "r²SCAN single point (24 atoms, 100 k-points): 1.8 min on 16 vCPUs (Intel Xeon).", "Together these used 70 vCPU-minutes."]}}